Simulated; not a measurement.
{"formula": "Zn3Fe8GaO16", "space_group": "Pm", "property": "orbital make-up of the electronic states", "method": {"name": "r²SCAN+U (U = 2.5 eV on Fe), with Löwdin's projections of the states", "program": "our DFT code", "known_error": "In our tests on eleven compounds of Cr to Ni, VASP's U, which acts on other orbitals than our DFT code's, gave the d states 1 to 9 points more of the valence edge, in one made the lowest empty state another band's, and moved the d states' centre up by up to 0.4 eV and the anion's p down by up to 0.6 in the five where those were compared, while another choice of orbitals often changes a share by 10 to 60% of itself."}, "notes": ["Our DFT code projects the states on free atoms' orbitals, made orthogonal by Löwdin's method, and our own script averages over energy, so counts and shares are approximate.", "A shell's centre is the mean energy of the middle 80% of its filled states, over all its element's atoms, and its marks are the means around their 10% and 90% points. Its count includes its share of the bonds, so a formally empty shell has one too.", "What a shell has below the lowest energy that is counted, as in the 2s bands of N, O and F, is left out, so its count can be short.", "In our tests against measurement (in arXiv:1505.05245 and arXiv:2007.11150), r²SCAN put the d states of Zn and Cd 1.6 to 3.2 eV too high.", "Energies are from the valence-band top, and states are counted down to −12 eV, or −17 for Zn 3d and Ga 4s. A shell may have gaps between its marks, so its centre is a mean and needn't be a level. Weight in a distant band can pull a mark far out, and the centre too.", "The U lowers the filled states of the shell that it acts on and raises the empty ones, so these figures depend on its size.", "The shares of the highest filled and the lowest empty state are means over any states that are degenerate with them. Those within 0.3 eV can differ, since a flatter band nearby can outweigh that state.", "The rest of the states lies in shells that aren't named, such as most elements' outer s, or in no orbital, as between the atoms. Most metals' empty p shells aren't projected on, so their neighbours' counts and shares take in part of that weight.", "The remaining notes are on the crystal's structure and ground state.", "In our tests on oxides, the gap in r²SCAN with a U missed measured ones by 0.5 eV on average, and was about as often too wide as too narrow.", "r²SCAN+U can choose the wrong magnetic order, or give one to a crystal that really has none.", "With a U, an order of the d orbitals can distort a crystal far more than it really does."], "caution": "The crystal's structure or ground state is in some doubt; see the notes after the results.", "values": {"filled_shells": {"Zn 3d": {"electrons_per_atom": 9.9, "centre_eV": -6.28, "lower_mark_eV": -7.3, "upper_mark_eV": -4.1}, "Fe 3d": {"electrons_per_atom": 5.7, "centre_eV": -7.02, "lower_mark_eV": -8.9, "upper_mark_eV": -2.9}, "Ga 4s": {"electrons_per_atom": 0.5, "centre_eV": -7.92, "lower_mark_eV": -9.3, "upper_mark_eV": -4.9}, "Ga 4p": {"electrons_per_atom": 0.8, "centre_eV": -5.9, "lower_mark_eV": -8.2, "upper_mark_eV": -3.3}, "O 2p": {"electrons_per_atom": 5.2, "centre_eV": -4.71, "lower_mark_eV": -7.7, "upper_mark_eV": -2.3}}, "shares_within_0.3_eV_of_the_valence_band_top_percent": {"Fe 3d": 89, "O 2p": 9, "the rest": 1}, "shares_within_0.3_eV_of_the_conduction_band_bottom_percent": {"Fe 3d": 93, "O 2p": 5, "the rest": 2}, "shares_of_the_highest_filled_state_percent": {"Fe 3d": 88, "O 2p": 11, "the rest": 1}, "shares_of_the_lowest_empty_state_percent": {"Fe 3d": 93, "O 2p": 3, "the rest": 4}, "other_spins_edge_below_the_valence_band_top_eV": 0.97, "other_spins_edge_above_the_conduction_band_bottom_eV": 0.13, "top_and_bottom_have_opposite_spins": true}, "structure": {"cell": {"a": 5.955, "b": 5.998, "c": 8.425, "beta": 90.21}, "sites": [["Zn", "1a", 0, 0, 0], ["Zn", "1a", 0.4977, 0, 0.2443], ["Zn", "1b", 0.5027, 0.5, 0.4988], ["Fe", "1a", 0.2481, 0, 0.6207], ["Fe", "1a", 0.7437, 0, 0.6229], ["Fe", "1b", 0.2484, 0.5, 0.1243], ["Fe", "1b", 0.7488, 0.5, 0.1239], ["Fe", "2c", 0.4961, 0.2459, 0.8681], ["Fe", "2c", 0.9999, 0.2495, 0.3734], ["Ga", "1b", 0.9927, 0.5, 0.7452], ["O", "1a", 0.2254, 0, 0.3779], ["O", "1a", 0.269, 0, 0.8673], ["O", "1a", 0.729, 0, 0.8647], ["O", "1a", 0.7693, 0, 0.3834], ["O", "1b", 0.2308, 0.5, 0.3627], ["O", "1b", 0.2541, 0.5, 0.8748], ["O", "1b", 0.7383, 0.5, 0.8786], ["O", "1b", 0.7687, 0.5, 0.3598], ["O", "2c", 0.4978, 0.2729, 0.1078], ["O", "2c", 0.5082, 0.238, 0.6347], ["O", "2c", 0.9877, 0.2476, 0.6166], ["O", "2c", 0.9986, 0.2709, 0.1321]], "relaxed_in": "r²SCAN+U (U = 2.5 eV on Fe)", "starting_structure": "a guess, made by putting other elements into another crystal's structure, and relaxing or resizing it with learned potentials"}, "ground_state": {"method": "r²SCAN+U", "program": "our DFT code", "energy_above_hull_meV_per_atom": 16, "magnetic_order": "ferrimagnetic"}, "notes_on_the_results": {"notes": ["The remaining notes are on the crystal's structure and ground state.", "The crystal's relaxation began in space group P-4m2 with 28 atoms in the primitive cell, and didn't keep that symmetry.", "Against the structure on which the magnetic orders were first compared, the lowest one's relaxation shifts atoms by up to 0.07 Å.", "The electrons with a U may settle in several states, and this is the lowest that a search found in this cell."]}, "run_times": {"this_property": ["Our DFT code, r²SCAN+U single point with density of states (56 atoms, 45 k-points, 360-point k-mesh for the density of states, spin-polarised): 20 min on 16 vCPUs (AMD EPYC)."]}}